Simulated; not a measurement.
{"reaction": "Nb(NEt2)5 + NH3 → Nb(NH2)(NEt2)4 + HNEt2", "what": "Exchange of NEt2 in pentakis(diethylamido)niobium with NH3, in the gas", "ligands": {"NEt2": "diethylamido", "NH2": "amido"}, "about": "Each species is calculated as one uncharged molecule in vacuum, in its lowest form found, whatever its form in a real solid, liquid or vapour. Molecules are chosen to fill series, and some have never been made.", "series": ["Exchange of X in NbX5 with NH3, in the gas"], "method": {"program": "The DFT code, in Gaussian basis sets, with all electrons and scalar relativity (X2C).", "structures": "Shapes, conformers and spins were searched with the learned potential OrbMol-v2. The lowest few of each spin were then relaxed in PBE0-D3(BJ), which also gave the harmonic vibrations. That used x2c-TZVPPall on C and H, and the energies' basis on other atoms.", "energies": "Single points on those structures, each with a search for lower electronic states, in x2c-TZVPPall (quadruple zeta from K on) with added diffuse functions, and with no counterpoise correction. Open shells are unrestricted, and so is a singlet where that lowers it. Each species has the spin that is lowest in ωB97M-V, which is the main method. ωB97M(2) is a double hybrid.", "thermal_terms": "An ideal gas at 1 bar, of rigid rotors with PBE0-D3(BJ)'s unscaled harmonic vibrations. The entropy of modes under about 100 cm⁻¹ is damped by Grimme's formula. Only one conformer counts, so entropies and free energies of floppy molecules are rough. All the methods share these terms, and the spin–orbit shift.", "charges_and_bond_orders": "Intrinsic charges and spin populations come from the DFT code's own form of intrinsic atomic orbitals, and bond orders are Wiberg–Mayer indices in similar orbitals.", "spin_orbit_coupling": "Its shift is that of self-consistent two-component PBE0, in a triple-zeta basis with spin–orbit core potentials on heavy atoms. A light degenerate radical has its first-order lowering instead, and a free F, Cl or Br atom has its hydride's shift plus that lowering (an atom's from the DFT code's built-in PBE atom)."}, "check_against_measurements": "This reaction counts as unchecked, as the check had too few cases like it. On 30 measured exchange enthalpies (nearly all the mean, per ligand, of replacing all of a centre's halides, methyls or hydrides with HF or water), ωB97M-V is off by a mean of 5 kJ/mol (11%), and passes the marks that were set beforehand.", "check_of_the_search": "Of 139 random reactions that were searched again, with 2.5 times the effort and other random starts, 0 of 263 species and 2 of 32 saddles came out over 4 kJ/mol lower. The largest fall in a barrier was 41 kJ/mol (13%). The reaction enthalpies moved by a mean of 0.1 kJ/mol (0.04%). That leaves out 1 whose repeat hadn't ended.", "products_less_reactants": {"enthalpy_at_298_K_kJ_per_mol": {"ωB97M-V": -15.8, "PBE0-D3(BJ)": -18.2, "r²SCAN-D4": -19.2, "ωB97M(2)": -11.8}, "agreement": "The 4 values agree on its sign. They span 7 kJ/mol, or 46% of ωB97M-V's.", "its_parts_kJ_per_mol": {"ωB97M-V electronic energy": -14.0, "spin–orbit shift": 0.0, "PBE0-D3(BJ) zero-point energy": 0.4, "heating to 298 K": -2.2}, "PBE0-D3(BJ)_entropy_at_298_K_J_per_mol_K": 62, "ωB97M-V_Gibbs_energy_at_1_bar_kJ_per_mol": {"298 K": -34, "500 K": -47, "700 K": -60}, "D3(BJ)_dispersion's_part_of_PBE0's_value_kJ_per_mol": 31.5}, "barrier": {"path": "One step, in the reactant's spin, in which one molecule of the co-reactant binds to the centre, and passes a hydrogen to the leaving ligand's donor atom. No other mechanism was searched, and one may be faster. Any complex of the two reactants isn't calculated here. Where a Lewis acid meets a base such as NH3 or H2O, the barrier from their complex can be higher by 100 kJ/mol or more.", "search": "It's the lowest found in 48 tries with the learned potential OrbMol-v2, refined in PBE0-D3(BJ). Only the potential's own saddle, which lies close by, was followed downhill to both sides.", "check_against_measurements": "This kind of step is unchecked, as the check had no such case. A check on 9 measured activation energies (of β-hydride elimination from alkyls of B, Al and Ga, and of the decay of SiH4, Si2H6 and GeH4) missed its marks, as only 5 gave a saddle in PBE0. With ωB97M-V added for such saddles, 9 of the same cases give one, and ωB97M-V is off by a mean of 10 kJ/mol (6.3%), and most on Si2H6, whose saddle lies under its products. Its changes between like molecules are 83% off, and too few are clear for a verdict.", "from_the_separate_reactants_to_the_saddle_without_tunnelling": {"enthalpy_at_298_K_kJ_per_mol": {"ωB97M-V": 42.1, "PBE0-D3(BJ)": 42.5, "r²SCAN-D4": 35.3, "ωB97M(2)": 41.3}, "agreement": "The 4 values agree on its sign. They span 7 kJ/mol, or 17% of ωB97M-V's.", "its_parts_kJ_per_mol": {"ωB97M-V electronic energy": 47.2, "spin–orbit shift": 0.1, "PBE0-D3(BJ) zero-point energy": 1.4, "heating to 298 K": -6.6}, "PBE0-D3(BJ)_entropy_at_298_K_J_per_mol_K": -172, "ωB97M-V_Gibbs_energy_at_1_bar_kJ_per_mol": {"298 K": 93, "500 K": 126, "700 K": 157}, "D3(BJ)_dispersion's_part_of_PBE0's_value_kJ_per_mol": -20.8}, "saddle_in_PBE0-D3(BJ)": {"imaginary_wavenumber_cm⁻¹": 1312, "breaking": [{"bond": "N–H", "length_Å": 1.283, "order": 0.45}, {"bond": "Nb–N", "length_Å": 2.342, "order": 0.38}], "forming": [{"bond": "N–H", "length_Å": 1.299, "order": 0.41}, {"bond": "Nb–N", "length_Å": 2.289, "order": 0.39}], "moving_hydrogen's_intrinsic_charge_e": 0.28, "centre's_intrinsic_charge_e": 1.55, "atoms_Å": "Nb 0.000 0.000 0.000; C 3.704 -0.357 -1.976; C 2.332 0.303 -2.005; N 1.242 -0.527 -1.513; C 1.151 -1.786 -2.237; C 1.031 -1.662 -3.749; H 4.467 0.373 -2.252; H 3.779 -1.189 -2.678; H 3.944 -0.735 -0.981; H 2.127 0.629 -3.031; H 2.355 1.209 -1.403; H 2.028 -2.408 -2.010; H 0.295 -2.330 -1.849; H 1.943 -1.277 -4.206; H 0.212 -0.998 -4.032; H 0.835 -2.643 -4.185; C -0.798 -1.418 3.660; C 0.456 -1.042 2.881; N 0.385 -1.325 1.463; C 0.615 -2.726 1.161; C 2.092 -3.081 1.076; H -0.654 -1.227 4.726; H -1.045 -2.476 3.545; H -1.651 -0.830 3.319; H 1.315 -1.567 3.321; H 0.645 0.023 3.011; H 0.132 -2.969 0.212; H 0.131 -3.360 1.916; H 2.611 -2.859 2.011; H 2.224 -4.145 0.864; H 2.571 -2.508 0.281; C -0.013 2.682 -3.135; C -0.107 2.853 -1.627; N -0.982 1.891 -0.973; C -2.331 1.909 -1.522; C -3.026 3.260 -1.424; H -0.939 2.965 -3.640; H 0.202 1.643 -3.390; H 0.785 3.307 -3.541; H 0.888 2.744 -1.197; H -0.419 3.884 -1.408; H -2.348 1.571 -2.564; H -2.917 1.180 -0.960; H -2.552 4.017 -2.051; H -3.019 3.623 -0.394; H -4.066 3.172 -1.747; C -3.910 -1.359 0.298; C -2.469 -1.854 0.288; N -1.574 -1.153 -0.617; C -2.043 -1.191 -1.994; C -2.283 -2.589 -2.551; H -4.411 -1.521 -0.658; H -3.972 -0.292 0.521; H -4.479 -1.894 1.061; H -2.055 -1.772 1.289; H -2.479 -2.925 0.043; H -2.978 -0.629 -2.105; H -1.312 -0.668 -2.610; H -3.144 -3.071 -2.084; H -1.421 -3.242 -2.410; H -2.485 -2.524 -3.622; C 1.131 2.856 2.889; C 1.053 2.716 1.374; N 1.273 1.379 0.864; C 2.590 0.860 1.218; C 3.766 1.778 0.909; H 0.939 3.891 3.179; H 2.114 2.582 3.276; H 0.396 2.226 3.394; H 0.077 3.065 1.039; H 1.778 3.413 0.931; H 2.733 -0.085 0.694; H 2.629 0.605 2.286; H 3.762 2.109 -0.130; H 4.701 1.242 1.087; H 3.774 2.667 1.542; N -1.486 1.133 1.322; H -1.280 1.866 0.291; H -1.182 1.485 2.217; H -2.433 0.796 1.419"}}, "rates": {"method": "Transition-state theory for this one path, with no tunnelling or recrossing, for a free precursor molecule in 100 Pa of the co-reactant. It's capped where the step or its reverse would outrun the collisions of hard spheres 5 Å across. Where the two bind by over about 90 kJ/mol, most of the precursor can be held as their complex, and reacts more slowly than this. It's the forward rate alone, in the high-pressure limit, so a small molecule at a reactor's pressure can be far slower, and a surface far faster. The rates aren't checked against measurements, and an error of 10 kJ/mol changes one 8-fold at 300 °C. The methods share their entropies, whose error can be tenfold too, and isn't in the spread.", "200 °C": {"log10_of_the_rate_per_s": {"ωB97M-V": -3.4, "PBE0-D3(BJ)": -3.5, "r²SCAN-D4": -2.7, "ωB97M(2)": -3.3}, "spread_across_methods_in_powers_of_ten": 0.8, "in_ωB97M-V": {"set_by": "the saddle", "ΔH_kJ_per_mol": 43, "log10_of_the_prefactor_of_exp(−ΔH/RT)_per_s": 1.3}}, "300 °C": {"log10_of_the_rate_per_s": {"ωB97M-V": -2.4, "PBE0-D3(BJ)": -2.5, "r²SCAN-D4": -1.8, "ωB97M(2)": -2.4}, "spread_across_methods_in_powers_of_ten": 0.7, "in_ωB97M-V": {"set_by": "the saddle", "ΔH_kJ_per_mol": 43, "log10_of_the_prefactor_of_exp(−ΔH/RT)_per_s": 1.5}}, "400 °C": {"log10_of_the_rate_per_s": {"ωB97M-V": -1.7, "PBE0-D3(BJ)": -1.8, "r²SCAN-D4": -1.2, "ωB97M(2)": -1.7}, "spread_across_methods_in_powers_of_ten": 0.6, "in_ωB97M-V": {"set_by": "the saddle", "ΔH_kJ_per_mol": 44, "log10_of_the_prefactor_of_exp(−ΔH/RT)_per_s": 1.7}}}, "species": [{"species": "Nb(NEt2)5", "name": "pentakis(diethylamido)niobium", "formula": "C20H50N5Nb", "spin": "singlet", "starts_relaxed": {"by the learned potential": 84, "by DFT, until clearly higher": 2}, "in_PBE0-D3(BJ)": {"bonds_to_the_centre": [{"ligand": "NEt2", "count": 1, "distances_Å": {"Nb–N": 1.989}, "bond_order": 1.0, "relaxed_force_constant_N_per_m": 316, "ligand's_intrinsic_charge_e": -0.26}, {"ligand": "NEt2", "count": 2, "distances_Å": {"Nb–N": 2.024}, "bond_order": 0.92, "relaxed_force_constant_N_per_m": 258, "ligand's_intrinsic_charge_e": -0.29}, {"ligand": "NEt2", "count": 2, "distances_Å": {"Nb–N": 2.06}, "bond_order": 0.88, "relaxed_force_constant_N_per_m": 231, "ligand's_intrinsic_charge_e": -0.32}], "angles_degrees": {"N–Nb–N": [86, 87, 100, 110, 140, 160]}, "centre's_charge_e": {"intrinsic": 1.48, "Bader": 2.52}, "dipole_moment_D": 0.67, "highest_filled_level_eV": -5.35, "orbital_gap_eV": 4.72, "zero_point_energy_kJ_per_mol": 1830.8, "entropy_at_298_K_J_per_mol_K": 881, "strongest_harmonic_infrared_bands_[cm⁻¹,km/mol]": [[1043, 352], [2996, 377], [3041, 183], [3115, 269], [3126, 302]], "atoms_Å": "Nb 0.000 0.000 0.000; C 1.016 -2.116 -3.428; C 1.123 -2.078 -1.911; N 1.258 -0.741 -1.351; C 2.397 0.004 -1.869; C 3.739 -0.686 -1.679; H 0.825 -3.139 -3.760; H 1.933 -1.780 -3.914; H 0.197 -1.487 -3.778; H 1.967 -2.706 -1.596; H 0.231 -2.529 -1.479; H 2.253 0.219 -2.937; H 2.418 0.969 -1.365; H 3.814 -1.607 -2.259; H 3.908 -0.931 -0.630; H 4.545 -0.026 -2.007; C 1.685 -2.988 1.790; C 0.239 -2.544 1.623; N 0.080 -1.102 1.695; C -0.053 -0.615 3.050; C -1.473 -0.647 3.602; H 1.761 -4.078 1.785; H 2.107 -2.624 2.729; H 2.296 -2.597 0.974; H -0.382 -3.036 2.384; H -0.136 -2.901 0.661; H 0.306 0.414 3.084; H 0.598 -1.197 3.717; H -1.883 -1.659 3.611; H -1.492 -0.272 4.628; H -2.135 -0.023 2.998; C -0.467 2.269 -3.098; C -0.243 2.546 -1.619; N -0.952 1.617 -0.758; C -2.320 2.014 -0.501; C -2.494 2.986 0.658; H -1.530 2.284 -3.349; H -0.073 1.286 -3.361; H 0.036 3.018 -3.715; H 0.827 2.494 -1.403; H -0.540 3.580 -1.393; H -2.748 2.465 -1.407; H -2.906 1.120 -0.292; H -1.942 3.915 0.498; H -2.137 2.542 1.590; H -3.548 3.245 0.785; C -3.978 -1.188 0.589; C -2.607 -1.822 0.398; N -1.689 -1.090 -0.449; C -2.163 -0.977 -1.823; C -2.539 -2.295 -2.485; H -4.499 -1.033 -0.357; H -3.898 -0.223 1.093; H -4.605 -1.835 1.207; H -2.141 -1.930 1.373; H -2.749 -2.839 0.008; H -3.026 -0.299 -1.892; H -1.379 -0.501 -2.412; H -3.441 -2.733 -2.054; H -1.736 -3.030 -2.399; H -2.731 -2.130 -3.547; C 3.725 1.596 1.211; C 2.460 0.802 1.504; N 1.238 1.356 0.934; C 1.039 2.746 1.285; C 0.851 3.031 2.769; H 4.598 1.029 1.542; H 3.742 2.555 1.730; H 3.837 1.791 0.143; H 2.585 -0.210 1.117; H 2.372 0.684 2.594; H 0.159 3.098 0.755; H 1.882 3.350 0.923; H -0.052 2.551 3.150; H 0.751 4.107 2.932; H 1.696 2.685 3.369"}}, {"species": "NH3", "name": "ammonia", "formula": "H3N", "smiles": "N", "spin": "singlet"}, {"species": "Nb(NH2)(NEt2)4", "name": "amidotetrakis(diethylamido)niobium", "formula": "C16H42N5Nb", "spin": "singlet", "starts_relaxed": {"by the learned potential": 92, "by DFT, until clearly higher": 2}, "in_PBE0-D3(BJ)": {"bonds_to_the_centre": [{"ligand": "NH2", "count": 1, "distances_Å": {"Nb–N": 2.003}, "bond_order": 0.97, "relaxed_force_constant_N_per_m": 295, "ligand's_intrinsic_charge_e": -0.33}, {"ligand": "NEt2", "count": 2, "distances_Å": {"Nb–N": 2.05}, "bond_order": 0.91, "relaxed_force_constant_N_per_m": 255, "ligand's_intrinsic_charge_e": -0.3}, {"ligand": "NEt2", "count": 2, "distances_Å": {"Nb–N": 1.996}, "bond_order": 0.98, "relaxed_force_constant_N_per_m": 290, "ligand's_intrinsic_charge_e": -0.27}], "angles_degrees": {"N–Nb–N": [82, 83, 91, 94, 97, 116, 117, 127, 165]}, "centre's_charge_e": {"intrinsic": 1.49, "Bader": 2.54}, "dipole_moment_D": 0.66, "highest_filled_level_eV": -5.35, "orbital_gap_eV": 4.7, "zero_point_energy_kJ_per_mol": 1529.4, "entropy_at_298_K_J_per_mol_K": 802, "strongest_harmonic_infrared_bands_[cm⁻¹,km/mol]": [[1045, 143], [2949, 149], [3050, 181], [3118, 163], [3126, 222]], "atoms_Å": "Nb 0.000 0.000 0.000; N 1.838 -0.691 -0.397; H 2.384 -0.499 -1.220; H 2.295 -1.378 0.180; C 1.971 -1.180 3.244; C 0.498 -0.955 2.925; N 0.103 -1.310 1.574; C 0.257 -2.726 1.293; C -0.466 -3.656 2.258; H 2.193 -0.843 4.259; H 2.606 -0.621 2.553; H 2.248 -2.234 3.181; H 0.266 0.099 3.075; H -0.110 -1.510 3.651; H 1.322 -3.013 1.269; H -0.114 -2.907 0.283; H -1.518 -3.379 2.349; H -0.416 -4.681 1.887; H -0.026 -3.648 3.256; C 1.587 0.453 -3.712; C 1.552 1.374 -2.497; N 0.406 1.163 -1.646; C -0.729 1.975 -2.062; C -0.628 3.442 -1.670; H 0.699 0.591 -4.332; H 1.615 -0.594 -3.403; H 2.463 0.655 -4.334; H 2.471 1.253 -1.916; H 1.575 2.414 -2.847; H -0.863 1.900 -3.151; H -1.644 1.557 -1.630; H 0.264 3.911 -2.091; H -0.586 3.542 -0.586; H -1.496 3.997 -2.033; C -3.946 -0.849 -0.367; C -2.621 -1.565 -0.154; N -1.516 -0.958 -0.877; C -1.497 -1.335 -2.284; C -0.765 -2.641 -2.549; H -4.224 -0.825 -1.422; H -3.889 0.183 -0.015; H -4.749 -1.353 0.176; H -2.377 -1.578 0.910; H -2.726 -2.618 -0.452; H -2.528 -1.414 -2.650; H -1.020 -0.537 -2.853; H -1.213 -3.470 -1.998; H 0.280 -2.555 -2.243; H -0.795 -2.892 -3.612; C 1.778 2.534 1.240; C 0.362 2.548 1.776; N -0.471 1.498 1.238; C -1.779 1.436 1.859; C -2.724 2.554 1.444; H 2.363 3.327 1.709; H 1.789 2.688 0.161; H 2.270 1.581 1.443; H 0.387 2.456 2.874; H -0.084 3.533 1.574; H -1.667 1.439 2.954; H -2.240 0.475 1.614; H -2.334 3.536 1.716; H -3.692 2.435 1.935; H -2.883 2.542 0.364"}}, {"species": "HNEt2", "name": "diethylamine", "formula": "C4H11N", "smiles": "CCNCC", "spin": "singlet"}], "run_times": ["search over shapes, conformers and spins, with the learned potential OrbMol-v2, 4 runs (4 to 76 atoms): 11 to 3,899 s each on 4 vCPUs (AMD EPYC, Intel Xeon).", "PBE0-D3(BJ) relaxations and vibrations, in the DFT code (76 atoms): 137 s on one H200.", "single points in four functionals, with PBE0's charges and bond orders, in the DFT code (76 atoms): 61 s on one H200.", "PBE0-D3(BJ) relaxations and vibrations, in the DFT code, 2 runs (4 to 16 atoms): 7 to 40 s each on 4 vCPUs (AMD EPYC).", "single points in four functionals, with PBE0's charges and bond orders, in the DFT code, 2 runs (4 to 16 atoms): 15 to 66 s each on 4 vCPUs (AMD EPYC).", "PBE0-D3(BJ) relaxations and vibrations, in the DFT code (64 atoms): 1,407 s on 32 vCPUs (AMD EPYC).", "single points in four functionals, with PBE0's charges and bond orders, in the DFT code (64 atoms): 663 s on 32 vCPUs (AMD EPYC).", "PBE0 single points without and with spin–orbit coupling, in the DFT code, 3 runs (64 to 80 atoms): 55 to 98 s each on 32 vCPUs (AMD EPYC).", "PBE0 single points without and with spin–orbit coupling, in the DFT code, 2 runs (4 to 16 atoms): 3 to 6 s each on 4 vCPUs (AMD EPYC).", "search for the saddle point, with the learned potential OrbMol-v2 (80 atoms): 12,838 s on 4 vCPUs (AMD EPYC).", "PBE0-D3(BJ) saddle search and vibrations, in the DFT code (80 atoms): 77 s on one H200.", "single points in four functionals, with PBE0's charges and bond orders, in the DFT code (80 atoms): 61 s on one H100."]}